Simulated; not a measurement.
{"formula": "Y2Pt4GeSi3", "space_group": "P-4m2", "property": "plasma frequency and Fermi velocity", "method": {"name": "r²SCAN", "program": "The DFT code and BoltzTraP2 26.3.1", "known_error": "In our tests on 28 metals, its plasma frequencies missed the measured ones by 13% in the median and were mostly too high, most of all in the magnets Fe and FeSn, at 1.7 and 2.6 times the measured."}, "notes": ["BoltzTraP2 interpolated the bands from 720 irreducible k-points. The sums over the Fermi surface are at 300 K, without spin–orbit coupling. The plasma frequency is Drude's, unscreened. All electrons are taken to have one mean free path λ, which isn't calculated. Correlations that make electrons heavier are left out."], "structure": {"cell": {"a": 4.211, "c": 9.846}, "sites": [["Y", "2g", 0, 0.5, 0.2513], ["Pt", "1a", 0, 0, 0], ["Pt", "1b", 0.5, 0.5, 0], ["Pt", "2g", 0, 0.5, 0.6286], ["Ge", "1c", 0.5, 0.5, 0.5], ["Si", "1d", 0, 0, 0.5], ["Si", "2g", 0, 0.5, 0.8693]], "relaxed_in": "r²SCAN", "starting_structure": "a calculated one from the Alexandria database"}, "values": {"plasma_frequency_eV": 4.92, "rms_fermi_velocity_1e5_m_per_s": 5.94, "resistivity_times_mean_free_path_1e-16_ohm_m2": 12.7, "lowest_plasma_frequency_eV": 3.47, "highest_plasma_frequency_eV": 5.51, "resistivity_times_mean_free_path_along_best_axis_1e-16_ohm_m2": 10.3, "resistivity_times_mean_free_path_along_worst_axis_1e-16_ohm_m2": 22.9}, "ground_state": {"method": "r²SCAN", "program": "dft", "energy_above_hull_meV_per_atom": 8, "magnetic_order": "none"}, "notes_on_the_results": {"notes": ["The plasma frequency is 5.51 eV in the ab plane and 3.47 along c, with a root mean square of 4.92. On their own k-mesh, these sums have 0.46 states per eV and atom at the Fermi level.", "The resistivity times λ is 10.3 × 10⁻¹⁶ Ω m² in the ab plane and 22.9 along c, with a harmonic mean of 12.7."]}, "run_times": {"this_property": ["r²SCAN single point with band energies (10 atoms, 256 k-points, bands at 56 k-points): 25 s on 4 vCPUs (AMD EPYC).", "r²SCAN single point with band energies, 6 runs (10 atoms, 256 k-points): from 14 s (bands at 126 k-points) to 28 s (bands at 720 k-points) on 16 vCPUs (AMD EPYC), summing to 2.2 min.", "BoltzTraP2, band interpolation and Boltzmann transport, 4 runs (10 atoms, 6 bands): from 5 s (56 irreducible k-points) to 7 s (720 irreducible k-points) on 4 vCPUs (AMD EPYC), summing to 23 s.", "Together these used 39 vCPU-minutes."]}}